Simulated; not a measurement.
{"formula": "Ba8Ag2Ga", "space_group": "C2/m", "property": "Bader charges", "method": {"name": "r²SCAN, with Bader's analysis of the density", "program": "our DFT code", "known_error": "In our tests on over 100 crystals, our DFT code's and VASP's mean charges of an element differed by 0.01 e in the median, and by about 0.3 e at most, in perchlorates, where our DFT code's match a calculation with all the electrons."}, "notes": ["Sites are numbered by element in the order of the structure's list, and are given only where an element's atoms differ by 0.05 e or more.", "A Bader charge is not an oxidation state: in a salt it's usually smaller, and in an alloy it also counts how the atoms share the space.", "Our own script averages the atoms' charges, and gives any maximum of the density on a bond between two like atoms of a non-metal or metalloid to those atoms.", "Electrons between the atoms, as in an electride, count as an atom's unless the density has a maximum there.", "The remaining notes are on the crystal's structure and ground state.", "r²SCAN can give a metal moments that are too large, or that the real one lacks, and can choose the wrong order."], "caution": "The crystal's structure or ground state is in some doubt; see the notes after the results.", "structure": {"cell": {"a": 21.416, "b": 5.887, "c": 8.167, "beta": 104.58}, "sites": [["Ba", "4i", 0.0893, 0, 0.4277], ["Ba", "4i", 0.166, 0, 0.9673], ["Ba", "4i", 0.2904, 0, 0.6658], ["Ba", "4i", 0.4621, 0, 0.1886], ["Ag", "4i", 0.3084, 0, 0.2727], ["Ga", "2a", 0, 0, 0]], "relaxed_in": "r²SCAN", "starting_structure": "a calculated one from the Alexandria database"}, "values": {"mean_charges_e": {"Ba": 0.75, "Ag": -1.87, "Ga": -2.25}, "charges_of_unlike_sites_e": {"Ba1": 0.65, "Ba2": 0.9, "Ba3": 0.7, "Ba4": 0.75}, "mean_basin_volumes_Å3": {"Ba": 41.3, "Ag": 53.6, "Ga": 60.2}}, "ground_state": {"method": "r²SCAN", "program": "our DFT code", "energy_above_hull_meV_per_atom": 44, "magnetic_order": "ferrimagnetic"}, "notes_on_the_results": {"notes": ["The remaining notes are on the crystal's structure and ground state.", "In its magnetic order, a distortion shifts atoms by up to 0.02 Å, which is averaged out in the structure that is given."]}, "run_times": {"this_property": ["Our DFT code, r²SCAN single point with Bader charges (22 atoms, 100 k-points, spin-polarised): 15 min on 16 vCPUs (AMD EPYC).", "Our DFT code, r²SCAN single point with Bader charges (22 atoms, 100 k-points, spin-polarised): 13 min on 32 vCPUs (Intel Xeon).", "Our DFT code, r²SCAN single point with Bader charges, with its SCF unconverged (22 atoms, 100 k-points, spin-polarised): 10 min on 16 vCPUs (AMD EPYC).", "Together these used 14 vCPU-hours."]}}